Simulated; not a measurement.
{"formula": "Ta12MoO33", "space_group": "C2", "property": "large polarons", "method": {"name": "r²SCAN, by Fröhlich's model and Feynman's solution of it, from the band masses, the Born charges and the vibrations at Γ", "program": "dft", "known_error": "In our tests on six simple semiconductors and halides, the electrons' coupling lay within 20% of the value that follows from measurements in five (listed by Devreese, arXiv:cond-mat/0004497) and was half of it in CuCl (whose measured phonon we took from memory), and holes, edges of d or f bands and compounds of Pb, Bi or Po weren't tested."}, "notes": ["Spin–orbit coupling is left out. Where an edge is made of the levels of Ta, other than s levels, it can change that carrier's mass severalfold, and the other values change with the mass.", "Masses are in electron masses, at the polar phonons' energy from each band edge, and α is the Fröhlich coupling. The model leaves out short-range forces, which can trap a carrier whatever its α.", "Here k is in the reciprocal vectors of the cell that is given.", "The remaining notes are on the crystal's structure and ground state.", "The gap in r²SCAN is typically 20 to 30% too narrow, by our tests."], "structure": {"cell": {"a": 22.381, "b": 3.821, "c": 17.799, "beta": 123.43}, "sites": [["Ta", "4c", 0.035, 0.0015, 0.2862], ["Ta", "4c", 0.0831, 0, 0.6192], ["Ta", "4c", 0.1305, 0.504, 0.2322], ["Ta", "4c", 0.1337, 0.9953, 0.955], ["Ta", "4c", 0.2016, 0.0007, 0.5263], ["Ta", "4c", 0.2474, 0.4982, 0.1372], ["Mo", "2a", 0, 0.2481, 0], ["O", "2b", 0, -0.0002, 0.5], ["O", "4c", 0.0241, 0.0008, 0.6738], ["O", "4c", 0.0337, 0.5005, 0.0982], ["O", "4c", 0.049, -0.0001, 0.8442], ["O", "4c", 0.0504, 0.5015, 0.2696], ["O", "4c", 0.0719, 0.999, 0.0135], ["O", "4c", 0.0898, 0.5, 0.6311], ["O", "4c", 0.1058, 0.002, 0.2307], ["O", "4c", 0.1225, 0.0011, 0.4029], ["O", "4c", 0.1472, 0.0004, 0.5739], ["O", "4c", 0.1492, 0.4976, 0.9905], ["O", "4c", 0.1751, -0.0009, 0.7498], ["O", "4c", 0.1786, 0.4992, 0.1748], ["O", "4c", 0.1969, -0.0015, 0.9183], ["O", "4c", 0.2074, 0.501, 0.3491], ["O", "4c", 0.2218, 0.5008, 0.5189], ["O", "4c", 0.2233, -0.0019, 0.1013]], "relaxed_in": "r²SCAN", "starting_structure": "a calculated one from the Materials Project"}, "values": {"electron_frohlich_coupling": 2.49, "electron_polaron_binding_meV": 188, "electron_polaron_mass_m_e": null, "hole_frohlich_coupling": null, "hole_polaron_binding_meV": null, "hole_polaron_mass_m_e": null, "mean_longitudinal_polar_phonon_meV": 72}, "ground_state": {"method": "r²SCAN", "program": "dft", "energy_above_hull_meV_per_atom": 0, "magnetic_order": "none"}, "notes_on_the_results": {"notes": ["ε∞ is 4.54 and ε₀ is 30.7, and 1/ε∞ − 1/ε₀, as a mean over directions, is 0.187. The longitudinal polar modes that screen most lie between 38 and 123 meV. One mean stands for them only roughly.", "Electrons, at Γ: the conductivity mass is 0.93, and α uses ⟨√m⟩² = 0.85. Summed over the polar modes, α is 2.49, and with a mean phonon of 73 meV the length √(ħ/2mω) is 7.8 Å. The polaron is bound by 188 meV, and its mass is 1.7. With the band's anisotropy, the coupling adds to the polaron's mass, to first order, as α = 3.02 would in a round band. By direction and band, the masses run from about 0.43 to 4.6 or more, so one mass stands for them only roughly. The band is no ellipsoid, and by a rough estimate its warping could change the polaron's mass by over a fifth. So the polaron's mass counts as no value. Another valley at the zone-boundary point k = (1, 0, −0.5), 0.06 eV further from the gap, is left out.", "Holes, at the zone-boundary point k = (0.5, 0.5, 0): by our interpolation, one of their bands is flat, or curves the other way, in some direction, so no mass is given, and the model isn't applied.", "Each band within 0.12 eV of an edge is calculated out to 0.4 Å⁻¹ from it, and interpolated smoothly between the calculated directions. The conductivity mass is from the carriers' mean squared speed in those bands, by Boltzmann's weights. Their kT is set to two fifths of the phonons' energy, so that a parabolic band's current would be carried at that energy.", "For the coupling and the range of masses, a band is taken as a parabola in each direction, which understates α and the polaron's mass where it flattens further out. Where it doesn't reach the phonons' energy, the parabola is fitted where it comes nearest to that, and is rough. In the coupling, a split-off band counts by its Boltzmann factor at 300 K, or is left out if it's over 0.04 eV away and flat in some direction. A polaron's mass is the conductivity mass times the factor that Feynman's whole solution gives for the ellipsoid that best fits its band."]}, "run_times": {"this_property": ["r²SCAN DFPT Γ-point phonons, permittivity and Born charges with their ground state (46 atoms, 24 k-points, further k-points of its own for the field's response): 5.3 min on 16 vCPUs (AMD EPYC).", "r²SCAN single point with band energies, 5 runs (46 atoms, 24 k-points): from 16 s (bands at 5 k-points) to 3.0 min (bands at 189 k-points) on 16 vCPUs, summing to 5.7 min.", "r²SCAN single point with band energies (46 atoms, 24 k-points, bands at 169 k-points): 3.2 min on 16 vCPUs (Intel Xeon).", "Together these used 3.8 vCPU-hours."]}}